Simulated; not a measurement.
{"formula": "Sr2Zn4In3Ga", "space_group": "P-4m2", "property": "optical response and colour of a metal", "method": {"name": "r²SCAN", "program": "dft", "known_error": "In our tests on 21 metals, its reflectance near 633 nm missed the measured one by 4 percentage points in the median, but by 19 to 28 in copper, TiN and AuAl₂, and in an earlier test by 38 in VN."}, "notes": ["The spectrum is that of independent particles, without local fields or spin–orbit coupling. The free electrons' damping isn't calculated, but taken as 0.1 eV. The transitions between bands are smeared by 0.1 eV, and their lifetimes, which would smooth peaks and dips, are left out.", "A reflectance is a flat surface's at normal incidence, and the colour is that of its mirror reflection in daylight. They and ε are means over polarisations. The film is free-standing and has that mean ε, and the sunlight is AM1.5G. The sphere is far smaller than the wavelength, and a value for a range is a mean over photon energy. The dip is the lowest clear local minimum from 390 to 750 nm, and its place is only rough.", "The lowest plasmon is taken as the first energy at which ε₁ rises through zero with an ε₂ under 2, or under 5 if that zero is sharp. The strongest peak of energy loss can lie far higher. Over 8 eV ε₁ often grazes zero, so the plasmon can be many eV wide, and another zero could have counted. Its energy hasn't been tested against measurement."], "structure": {"cell": {"a": 4.508, "c": 11.353}, "sites": [["Sr", "2g", 0, 0.5, 0.2527], ["Zn", "1a", 0, 0, 0], ["Zn", "1b", 0.5, 0.5, 0], ["Zn", "2g", 0, 0.5, 0.6313], ["In", "1c", 0.5, 0.5, 0.5], ["In", "2g", 0, 0.5, 0.8662], ["Ga", "1d", 0, 0, 0.5]], "relaxed_in": "r²SCAN", "starting_structure": "a calculated one from the Alexandria database"}, "values": {"unscreened_plasma_energy_of_free_electrons_eV": 5.83, "least_unscreened_plasma_energy_over_polarisations_eV": 5.52, "polarisation_of_plasmon_and_onset": "none, as they are those of the mean ε", "lowest_plasmon_eV": 11.3, "interband_onset_eV": null, "reflectance_percent": {"450 nm": 53, "550 nm": 56, "633 nm": 56, "650 nm": 56}, "permittivity_at_633_nm": {"ε1": -7.2, "ε2": 18}, "dip_in_reflectance": {"wavelength_nm": 490, "reflectance_percent": 52}, "interband_ε2": {"0.5 eV": 37, "0.75 eV": 27, "1 eV": 20, "1.25 eV": 20, "1.5 eV": 25, "2 eV": 16, "3 eV": 16, "5 eV": 4.0}, "plasmonic_quality_−ε1/ε2_at_633_nm": 0.4, "colour_CIELAB": {"L*": 80, "a*": 1, "b*": 2, "C*": 3}, "sunlight_absorbed_by_an_opaque_piece_percent": 35, "daylight_through_a_10_nm_film_percent": 29, "width_of_hyperbolic_range_eV": 0.0, "absorption_of_a_small_sphere_in_water_um2_per_um3": {"400 to 700 nm": 16, "700 to 1350 nm": 6.0}, "mean_interband_ε2_from_800_to_2500_nm": 24}, "ground_state": {"method": "r²SCAN", "program": "dft", "energy_above_hull_meV_per_atom": 67, "magnetic_order": "none"}, "notes_on_the_results": {"notes": ["The free electrons' plasma energy is 5.83 eV (6.0 across c and 5.5 along c). With the transitions between bands, the lowest plasmon lies at 11.30 eV, where the mean ε₁ rises through zero and ε₂, with the free electrons' part, is 0.39.", "Up to 8 eV, the mean ε₂ of the transitions between bands has a local peak of 25 at 1.4 eV. It is already over 1 at 0.3 eV, the lowest energy that is looked at, so no onset is given. A clear window, in which it stays under 1 just above the plasmon, is looked for only where the plasmon lies under 5 eV.", "At 633 nm, by axis, ε is −11 + 23i across c and 1.4 + 8.4i along c. Depending on the polarisation, it reflects 67% across c and 36% along c, a contrast of 30 points by the unrounded values.", "Between 0.5 and 5 eV, a small sphere of it in water absorbs with its most prominent peak at 1.81 eV, where its cross-section for each volume is 14 μm² per μm³ and ε is −2.7 + 8.0i for the polarisation that absorbs most. By 5 eV that cross-section has risen further, to 123. The sphere's plasmon needs ε₁ near −3.5 and a small ε₂.", "From 1.91 eV to 2.86 eV, ε₁ is negative for one polarisation and positive for another. But to count as hyperbolic it has to be larger in size than ε₂ in both, and no such range is 0.05 eV wide. Within that stretch it comes nearest at 2.12 eV, where ε is −11 + 16i across c and 4.7 + 12i along c."]}, "run_times": {"this_property": ["r²SCAN single point with independent-particle optics (10 atoms, 256 k-points, 128-point k-mesh for the optics, 137 bands, k·p interpolation between the k-points): 2.1 min on 4 vCPUs (AMD EPYC)."]}}